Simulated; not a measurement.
{"material": "amorphous Sb₃₉Se₂₈S₁₉Te₁₄", "nominal_atomic_percent": {"S": 19.0, "Sb": 39.0, "Se": 28.0, "Te": 14.0}, "how_its_cells_were_made": "A learned potential (a NEP) cooled 6 melts of about 100 atoms (starting temperature 1200 K) at 0.7 to 2.1 K/ps, under 0.3 GPa, and another, PET-MAD, annealed them. VASP, in r²SCAN+rVV10 without spin, then relaxed each glass's atoms and volume at 0 K. The melts were cooled under a load, which was chosen to bring six trial glasses near their measured densities. So fast a quench leaves more disorder than a real glass has, and the composition may really crystallise or unmix.", "cell": "Number 1 of 6. One cell's values scatter about the glass's.", "atoms_in_the_cell": {"S": 19, "Sb": 38, "Se": 28, "Te": 14}, "structure": {"method": "A learned potential's quench, last relaxed in r²SCAN+rVV10 by our DFT code.", "cubic_cell_side_angstrom": 14.448, "positions_angstrom": {"S": [[13.44, 12.09, 8.54], [6.37, 14.03, 5.9], [2.93, 0.41, 5.49], [2.93, 9.79, 1.54], [0.23, 6.07, 5.71], [4.73, 5.74, 5.3], [0.02, 2.33, 5.59], [1.32, 6.57, 1.46], [9.82, 2.78, 1.34], [4.81, 6.7, 1.93], [12.19, 12.04, 4.83], [0.83, 1.81, 11.68], [10.83, 8.71, 10.04], [12.49, 5.49, 8.65], [3.62, 0.76, 0.56], [9.21, 6.41, 2.05], [5.11, 9.2, 4.41], [0.52, 2.86, 0.27], [12.61, 9.15, 7.33]], "Sb": [[2.47, 2.84, 5.74], [10.38, 13.29, 11.67], [13.54, 4.9, 14.4], [0.9, 8.08, 13.41], [14.43, 2.26, 2.68], [13.11, 9.69, 4.99], [2.79, 12.94, 0.95], [9.95, 4.32, 3.31], [4.61, 6.37, 7.7], [0.26, 6.68, 8.13], [2.57, 10.8, 11.91], [6.63, 7.24, 4.83], [2.96, 7.85, 3.1], [13.22, 1.39, 13.04], [11.88, 6.63, 10.74], [6.32, 10.89, 3.05], [9.67, 11.95, 5.04], [9.25, 5.55, 14.19], [6.16, 10.92, 8.89], [7.92, 2.14, 5.9], [12.92, 4.39, 5.59], [8.0, 7.44, 10.8], [2.42, 10.27, 8.23], [13.27, 12.5, 0.78], [5.11, 0.33, 3.9], [0.04, 13.56, 10.29], [6.76, 3.67, 11.68], [10.19, 8.76, 7.44], [3.24, 5.65, 0.21], [13.91, 13.38, 6.55], [4.72, 0.08, 7.71], [11.76, 8.65, 1.77], [10.24, 9.82, 12.99], [7.79, 12.92, 14.41], [4.48, 0.3, 12.71], [14.22, 2.81, 9.68], [5.18, 9.5, 0.58], [7.4, 2.17, 1.61]], "Se": [[9.54, 5.38, 10.83], [6.78, 7.82, 7.4], [0.77, 12.81, 13.5], [2.61, 12.76, 10.22], [12.14, 7.69, 13.84], [7.03, 0.66, 13.19], [11.92, 0.83, 10.74], [7.71, 14.27, 2.76], [4.45, 11.5, 7.01], [7.04, 3.64, 3.82], [12.26, 11.62, 12.34], [5.88, 5.93, 10.78], [0.72, 5.64, 12.52], [10.05, 10.48, 1.06], [3.52, 7.68, 12.99], [0.9, 0.75, 8.41], [13.95, 10.18, 1.73], [10.13, 14.2, 14.09], [8.13, 7.86, 13.42], [8.11, 11.25, 12.25], [4.93, 11.8, 13.74], [11.98, 3.63, 12.7], [12.63, 4.94, 3.04], [9.6, 9.42, 4.68], [6.79, 4.61, 14.15], [2.73, 8.02, 6.87], [4.21, 12.36, 3.44], [4.32, 9.5, 10.23]], "Te": [[10.07, 6.25, 5.84], [10.97, 1.33, 4.42], [9.09, 4.29, 7.51], [2.57, 3.34, 3.01], [1.17, 10.96, 5.47], [0.42, 9.25, 10.75], [11.63, 1.0, 7.07], [1.93, 4.54, 9.07], [5.92, 2.77, 7.89], [9.2, 0.15, 8.28], [0.59, 13.81, 2.83], [9.43, 11.78, 7.86], [6.45, 13.57, 9.89], [4.07, 2.94, 11.78]]}}, "density": {"method": "The volume that VASP's r²SCAN+rVV10 gave after the learned potential's quench.", "known_error": "It was about 4% under the measured density in 32 chalcogenide glasses and films.", "g_per_cm3": 5.08}, "thermal_conductivity": {"method": "Calculated by the harmonic theory of Allen and Feldman, in r²SCAN+rVV10 without spin, by our plane-wave PAW DFT code. That relaxed the cell's atoms again at its volume, to 0.003 eV/Å, and found its force constants by perturbation theory, at 300 eV and Γ. They were interpolated to 4×4×4 wavevectors. The long-ranged forces of the Born charges are left out in this cell, where the filled and empty levels at that k-point, which may be a defect's, lie within 0.5 eV, and the levels there are smeared by 0.05 eV. A mode's diffusivity sums its couplings to the others by the heat flux, and we gave that sum's delta function a Gaussian's standard deviation of 0.35 meV, which is four spacings of the lower half of the modes. The modes have Bose–Einstein statistics, and the structure is frozen at every temperature. Anharmonicity, the long free paths of sound waves, any electrons' heat and a film's interfaces are left out.", "known_error": "It usually reads low, and it failed its check on changes. For about 35 chalcogenide glasses and films at room temperature, it gave a median of about 0.75 of the measured value, and 0.6 to 1.15 for eight in ten. Most bulk selenides read about 0.7, as did Ge₂Sb₂Te₅, the best-measured film, while one laboratory's films and two Te-rich glasses mostly read high. It followed the changes among bulk Ge–Ga–Se glasses, but among like tellurides it did worse than assuming none. Other temperatures are unchecked, and many such glasses soften or crystallise below 600 K.", "at_300_k_w_per_m_k": 0.17, "along_x_y_and_z_at_300_k_w_per_m_k": [0.153, 0.194, 0.163], "by_temperature_w_per_m_k": {"100 K": 0.156, "150 K": 0.164, "200 K": 0.167, "250 K": 0.169, "300 K": 0.17, "400 K": 0.171, "500 K": 0.171, "600 K": 0.172}}, "notes_on_the_results": {"remarks": ["3 of the 6 melts showed Bragg peaks at first, and ended amorphous only when cooled again, faster."]}, "run_times": ["r²SCAN+rVV10 relaxation, perturbation theory and Allen–Feldman sums in our DFT code (99 atoms): 891 s on 16 vCPUs (AMD EPYC)."]}